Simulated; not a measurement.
{"formula": "CdGaON", "space_group": "Pca2_1", "property": "Seebeck coefficient against doping and temperature", "of": {"carriers": "electrons"}, "method": {"name": "Boltzmann equation at a constant relaxation time, on r²SCAN's bands with spin–orbit coupling", "program": "The DFT code and BoltzTraP2 26.3.1", "known_error": "In our tests on 18 doped crystals with gaps under 1 eV in r²SCAN, it missed 76 measured coefficients by 24 μV/K in the median, and nine in ten by under 100."}, "notes": ["BoltzTraP2 interpolated the bands from 163 k-points that symmetry leaves distinct, and misses further points near the edges by about 1 meV.", "Each mass is that of one parabolic band with as many electrons and the same conductivity or Seebeck coefficient. Those are of the electrons alone, and count the undoped crystal's own among them.", "The values without an axis are for grains of all orientations side by side.", "While one sign of carrier conducts, the coefficient depends on how the relaxation time changes with energy, and not on its length. The second set of values has scattering in proportion to the density of states, which in doped crystals missed measurements by more, nearly always falling short, and sometimes had the wrong sign.", "The highest power factor is sought among the dopings of 10¹⁷ to 10²¹ per cm³ that give the coefficient the carriers' own sign, and leave the Fermi level within 0.5 eV of the gap.", "Doping only moves the Fermi level in the static crystal's bands, which is crude at 10²¹ per cm³. Phonon drag and polarons are left out, and whether the crystal can be so doped or so heated isn't calculated.", "The remaining notes are on the crystal's structure and ground state.", "The gap of an oxide of Zn, Cd, In or tetravalent Sn in r²SCAN is often half the real one."], "caution": "Some of these results are doubtful; see the notes after them.", "structure": {"cell": {"a": 5.803, "b": 6.92, "c": 5.347}, "sites": [["Cd", "4a", 0.0711, 0.1448, 0], ["Ga", "4a", 0.0909, 0.6051, 0.0097], ["O", "4a", 0.0479, 0.1516, 0.4268], ["N", "4a", 0.1042, 0.5937, 0.3694]], "relaxed_in": "r²SCAN", "starting_structure": "a calculated one from the Open Quantum Materials Database"}, "values": {"net_doping_per_cm3": [1e+18, 1e+19, 1e+20, 1e+21], "seebeck_coefficient_microvolt_per_K": {"300 K": [-252, -95, -27, null], "600 K": [-346, -165, -55, null], "900 K": [-390, -217, -82, null]}, "seebeck_coefficient_with_scattering_by_density_of_states_microvolt_per_K": {"300 K": [-200, -56, -7, null], "600 K": [-286, -110, -16, null], "900 K": [-333, -153, -29, null]}, "seebeck_coefficient_by_axis_microvolt_per_K": {"a": {"300 K": [-251, -94, -26, null], "600 K": [-344, -163, -53, null], "900 K": [-385, -214, -79, null]}, "b": {"300 K": [-255, -98, -30, null], "600 K": [-350, -170, -59, null], "900 K": [-403, -223, -87, null]}, "c": {"300 K": [-251, -93, -26, null], "600 K": [-343, -162, -52, null], "900 K": [-381, -213, -78, null]}}, "conductivity_over_relaxation_time_1e18_per_ohm_m_s": {"300 K": [0.17, 1.6, 11, null], "600 K": [0.16, 1.5, 11, null], "900 K": [0.15, 1.4, 10, null]}, "conductivity_over_relaxation_time_by_axis_1e18_per_ohm_m_s": {"a": {"300 K": [0.19, 1.7, 11, null], "600 K": [0.17, 1.6, 11, null], "900 K": [0.17, 1.5, 11, null]}, "b": {"300 K": [0.16, 1.5, 12, null], "600 K": [0.15, 1.4, 11, null], "900 K": [0.15, 1.4, 11, null]}, "c": {"300 K": [0.17, 1.5, 9.8, null], "600 K": [0.15, 1.4, 9.6, null], "900 K": [0.14, 1.3, 9.3, null]}}, "undoped_seebeck_coefficient_microvolt_per_K": {"600 K": -566, "900 K": -378}, "undoped_seebeck_coefficient_with_scattering_by_density_of_states_microvolt_per_K": {"600 K": -693, "900 K": -449}, "undoped_seebeck_coefficient_by_axis_microvolt_per_K": {"a": {"600 K": -541, "900 K": -354}, "b": {"600 K": -692, "900 K": -479}, "c": {"600 K": -483, "900 K": -313}}, "undoped_conductivity_over_relaxation_time_1e18_per_ohm_m_s": {"600 K": 0.0015, "900 K": 0.043}, "undoped_conductivity_over_relaxation_time_by_axis_1e18_per_ohm_m_s": {"a": {"600 K": 0.0016, "900 K": 0.047}, "b": {"600 K": 0.0013, "900 K": 0.039}, "c": {"600 K": 0.0015, "900 K": 0.042}}, "undoped_carriers_of_each_sign_per_cm3": {"600 K": 8300000000000000.0, "900 K": 2.7e+17}, "fermi_level_above_the_conduction_band_bottom_eV": {"300 K": [0.0, 0.1, 0.39, null], "600 K": [-0.07, 0.07, 0.38, null], "900 K": [-0.16, 0.03, 0.37, null]}, "conductivity_mass_in_electron_masses": {"300 K": [0.16, 0.18, 0.26, null], "600 K": [0.18, 0.19, 0.26, null], "900 K": [0.2, 0.21, 0.27, null]}, "seebeck_mass_in_electron_masses": {"300 K": [0.15, 0.16, 0.2, null], "600 K": [0.16, 0.16, 0.2, null], "900 K": [0.17, 0.17, 0.2, null]}, "highest_power_factor_over_relaxation_time_1e10_W_per_m_K2_s": {"300 K": 1.5, "600 K": 4.1, "900 K": 7.5}, "doping_at_that_power_factor_per_cm3": {"300 K": 5e+18, "600 K": 2e+19, "900 K": 4e+19}, "seebeck_coefficient_at_that_power_factor_microvolt_per_K": {"300 K": -132, "600 K": -133, "900 K": -131}, "gap_of_these_bands_eV": 0.86}, "ground_state": {"method": "r²SCAN", "program": "dft", "energy_above_hull_meV_per_atom": 51, "magnetic_order": "none"}, "notes_on_the_results": {"notes": ["The undoped crystal's own electrons and holes change the coefficient by 10 μV/K or more up to 10¹⁸ per cm³ at 900 K, and the second set's often at heavier doping and lower temperature too. Those values hang on the gap, and on giving electrons and holes the same relaxation time. r²SCAN usually makes a gap too narrow. HSE06 gives these bands a gap of 1.64 eV.", "The bands have a gap of 0.86 eV, against a gap of 0.87 eV without spin–orbit coupling.", "Within 0.3 eV of their bottom, the conduction bands have minima at Γ (one valley).", "The undoped values hang on the gap, and the coefficient above all on the assumption that electrons and holes have the same relaxation time. At 600 K they hold only for a perfect crystal, since a real one's defects can outnumber so few carriers. At 300 K the gap is too wide for the sums to give them.", "A null Seebeck coefficient at one doping is where the Fermi level would lie over 0.5 eV beyond the gap, which wasn't calculated."]}, "run_times": {"this_property": ["r²SCAN+SOC single point with band energies, 4 runs (16 atoms, 96 k-points): from 29 s (bands at 45 k-points) to 56 s (bands at 53 k-points) on 16 vCPUs, summing to 2.8 min.", "BoltzTraP2, band interpolation and Boltzmann transport (16 atoms, 14 bands, 163 irreducible k-points): 11 s on 4 vCPUs (Intel Xeon).", "BoltzTraP2, band interpolation and search for valleys (16 atoms, 14 bands, 163 irreducible k-points): 7 s on 4 vCPUs (Intel Xeon).", "Together these used 46 vCPU-minutes."]}}